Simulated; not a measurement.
{"formula": "BaTm2ZnO5", "space_group": "Pnma", "property": "relaxed structure and ground state", "method": {"name": "PBE0", "program": "our DFT code", "in_general": "The crystal is relaxed with density functional theory in our DFT code, a plane-wave PAW code, using PBE0, a hybrid functional with a quarter of exact exchange, with spin. DFT starts from a learned potential's guess (PET-MAD or PET-OMat) where that lies near the starting structure, and from the starting structure too where the guess goes far. A few collinear magnetic orders are tried wherever a moment survives, and the relaxation keeps the starting symmetry unless such an order lowers it. All this is at 0 K, for perfectly ordered crystals, without zero-point energy, spin–orbit coupling, a Hubbard U or long-range dispersion forces. Here r²SCAN relaxes each crystal first and searches its magnetic orders. PBE0 then relaxes it again on a coarser k-mesh, and its energy is corrected to the usual mesh by the change that r²SCAN shows between the two. In HSE06, where we tested it, that leaves an error of about 2 meV per atom in an insulator, and up to 20 in a metal. Where both functionals give a crystal no moments and a gap of over 0.15 eV, and r²SCAN shows that the coarser mesh displaces its structure, that is corrected in the same way.", "caveats": ["Holding 4f in the core can leave false steps in formation energy against La and Lu, which keep it in the valence. We haven't measured them in PBE0. A frozen 4f shell overstates the lanthanides' contraction. In our r²SCAN tests against measured cells, insulators' volumes were typically 2% too large with Pr or Nd and 1 to 2% too small with Dy to Tm, against 0.5% too large with Y, La or Lu.", "Our PAW files hold the 4f electrons of Tm in the core, as those of a trivalent ion, so its 4f moments and levels are left out unless a method treats that shell by name."]}, "notes": ["Tm is calculated as trivalent, with its 4f electrons held in the core, so their moment and levels are left out. Its PAW file is pslibrary's, regenerated by Quantum ESPRESSO 7.5's atomic code with an added f projector that was set by agreement with VASP.", "Holding 4f in the core can leave false steps in formation energy against La and Lu, which keep it in the valence. We haven't measured them in PBE0. A frozen 4f shell overstates the lanthanides' contraction. In our r²SCAN tests against measured cells, insulators' volumes were typically 2% too large with Pr or Nd and 1 to 2% too small with Dy to Tm, against 0.5% too large with Y, La or Lu."], "values": {"volume_Å3_per_atom": 13.3, "density_g_per_cm3": 8.61, "band_gap_eV": 5.48, "least_direct_gap_eV": 5.48, "magnetic_order_without_4f_moments": "none"}, "structure": {"cell": {"a": 12.167, "b": 5.636, "c": 6.984}, "sites": [["Ba", "4c", 0.1014, 0.25, 0.078], ["Tm", "4c", 0.2081, 0.25, 0.6204], ["Tm", "4c", 0.4259, 0.25, 0.9002], ["Zn", "4c", 0.3497, 0.25, 0.3091], ["O", "4c", 0.3986, 0.25, 0.5783], ["O", "8d", 0.0663, 0.5004, 0.6625], ["O", "8d", 0.2248, 0.5005, 0.3608]], "relaxed_in": "PBE0", "starting_structure": "a measured one from the Crystallography Open Database", "before_relaxation": {"space_group": "Pnma", "cell": {"a": 12.254, "b": 5.678, "c": 7.019}, "sites": [["Ba", "4c", 0.1001, 0.25, 0.0765], ["Tm", "4c", 0.2065, 0.25, 0.6208], ["Tm", "4c", 0.4278, 0.25, 0.8963], ["Zn", "4c", 0.3445, 0.25, 0.3092], ["O", "4c", 0.4029, 0.25, 0.61], ["O", "8d", 0.0769, 0.526, 0.672], ["O", "8d", 0.231, 0.501, 0.367]]}}, "measured": ["Measured at an unlisted temperature: a = 12.254 Å, b = 5.678 Å and c = 7.019 Å (Kaduk et al., Journal of Research of the National Institute of Standards and Technology, 1999; COD 1521353). The relaxed volume is 1.9% smaller. In the measured cell, the relaxed fractional coordinates put every atom within 0.23 Å of its measured place."], "notes_on_the_results": {"notes": ["Relaxed BaTm₂ZnO₅: space group Pnma, 36 atoms in the primitive cell, 13.30 Å³ per atom, 8.61 g/cm³", "Neighbours: Ba has 11 O at 2.70 to 3.26 Å and 1 Zn at 3.16 Å. Tm1 and Tm2 have 7 O at 2.25 to 2.34 Å and 1 Zn at 2.77 to 3.00 Å. Zn has 5 O (1 at 1.97, 2 at 2.02 and 2 at 2.11 Å) and 2 Tm at 2.77 and 3.00 Å [ZnO₅ square pyramid]. O1 has 1 Zn at 1.97 Å, 2 Tm at 2.27 and 2.34 Å and 3 Ba (1 at 2.70 and 2 at 2.82 Å). O2 and O3 have 1 Zn at 2.02 to 2.11 Å, 3 Tm at 2.25 to 2.34 Å and 2 Ba at 2.85 to 3.26 Å. The shortest Tm–Tm distance is 3.29 Å, Ba–Tm 3.45 Å and Ba–Ba 3.90 Å.", "DFT ends in this structure both from the starting structure and from a learned potential's guess.", "Formation energy: −3.057 eV per atom, from bcc Ba (space group Im-3m), hcp Tm (space group P6_3/mmc, with weak antiferromagnetic 5d moments in PBE0), hcp Zn (space group P6_3/mmc) and O₂ molecules.", "Magnetism: no moments. Tm's 4f moment is left out, since its 4f electrons are held in the core.", "r²SCAN had relaxed the crystal to 13.28 Å³ per atom.", "Band gap (PBE0): 5.48 eV, direct, at Γ. On this structure r²SCAN's gap is 3.70 eV, and direct."]}, "run_times": {"this_calculation": ["The learned potential PET-OMat, first guess at the structure, which DFT may not use (36 atoms): 8 s on 4 vCPUs (Intel Xeon).", "Our DFT code, r²SCAN single point, 4 runs (36 atoms): from 20 s (80 k-points) to 30 s (24 k-points, spin-polarised) on 16 vCPUs (Intel Xeon), summing to 1.8 min.", "Our DFT code, r²SCAN single point (36 atoms, 8 k-points): 11 s on 4 vCPUs (Intel Xeon).", "Our DFT code, r²SCAN relaxation, 2 runs (36 atoms): 17 s (24 k-points, 5 steps) and 20 s (18 k-points, 6 steps) on 16 vCPUs (Intel Xeon).", "Our DFT code, PBE0 relaxation (36 atoms, 8 k-points, 6 steps): 8.6 min on 16 vCPUs (AMD EPYC).", "Our DFT code, r²SCAN single point with band energies (36 atoms, 24 k-points, bands at 60 k-points): 39 s on 16 vCPUs (Intel Xeon).", "Our DFT code, r²SCAN single point with band energies (36 atoms, 24 k-points, bands at 4 k-points): 35 s on 4 vCPUs (Intel Xeon).", "Our DFT code, PBE0 single point with band energies (36 atoms, 18 k-points, bands at 1 k-point): 4.0 min on 16 vCPUs (AMD EPYC).", "Together these used 4.2 vCPU-hours."]}}